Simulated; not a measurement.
{"formula": "AgCuAl2Te4", "space_group": "I-4", "property": "quasiparticle band gap", "method": {"name": "G₀W₀ from r²SCAN with the DFT code's correction for the incomplete basis, without phonons or spin–orbit coupling, but for the values that name the coupling", "program": "The DFT code, with the basis correction from", "known_error": "In our tests on 40 compounds of Cu, G₀W₀ from r²SCAN with the basis correction and the self-energy's diagonal alone missed 26 measured band gaps by 0.3 eV on average (by 14% in the median) and by 0.8 at worst, and was too wide in 6 and too narrow in 20. It lay from 0.19 eV below to 0.78 eV above the 14 measured optical gaps, which excitons can lower, and differed from them by 7% in the median. Spin–orbit coupling was included in those tests."}, "notes": ["For the gap with spin–orbit coupling, each band edge is moved as the coupling moves it in r²SCAN."], "structure": {"cell": {"a": 6.16, "c": 12.05}, "sites": [["Ag", "2a", 0, 0, 0], ["Cu", "2c", 0, 0.5, 0.25], ["Al", "2b", 0, 0, 0.5], ["Al", "2d", 0, 0.5, 0.75], ["Te", "8g", 0.2372, 0.2445, 0.3692]], "relaxed_in": "r²SCAN+rVV10", "starting_structure": "a calculated one from the Open Quantum Materials Database"}, "values": {"band_gap_eV": 2.33, "gap_type": "direct", "valence_top_at": "Γ", "conduction_bottom_at": "Γ", "least_direct_gap_eV": 2.33, "numerical_error_eV": 0.25, "quasiparticle_weight_at_valence_top": 0.75, "quasiparticle_weight_at_conduction_bottom": 0.79, "gap_between_the_same_states_in_r²SCAN_eV": 1.62, "gap_between_the_same_states_with_bare_exchange_eV": 8.8, "band_gap_with_spin_orbit_eV": 2.18, "least_direct_gap_with_spin_orbit_eV": 2.18}, "ground_state": {"method": "r²SCAN+rVV10", "program": "dft", "energy_above_hull_meV_per_atom": 7, "band_gap_eV": 1.59, "band_gap_with_spin_orbit_eV": 1.45, "magnetic_order": "none"}, "notes_on_the_results": {"notes": ["G₀W₀ starts from r²SCAN without rVV10, whose gap on this structure is 1.62 eV.", "On 32 k-points, with the screening and the empty bands cut off at 100 eV, G₀W₀'s gap is an unconverged 2.05 eV between the final edge states. Extrapolating the mesh, from 16 and 32 points, changes that by +0.03 eV. The DFT code's own correction for the incomplete basis, taken from two further runs on that finer mesh, one without it and one with it and with the program's own choice of bands and screening cutoff, changes it by +0.25 eV. The numerical error is about ±0.25 eV, mostly from the basis. The basis's share of that error isn't measured for this crystal, but is taken as 40% of the correction, and at least 0.25 eV.", "The compact d levels of Ag and Cu converge very slowly with the basis in GW, so where they form a band edge, the gap rests on the DFT code's correction for that basis, and may be off by a few tenths of an eV.", "As is usual, this G₀W₀ takes only the self-energy's diagonal, and linearises the quasiparticle equation. The weights Z are from the runs without the basis correction.", "The DFT code gives the quasiparticle levels and their correction for the basis, and our own scripts extrapolate them in k-points and interpolate them onto a denser mesh of k-points."]}, "run_times": {"this_property": ["G₀W₀@r²SCAN quasiparticle energies with their ground state (8 atoms, 16 k-points, 573 bands, 100 eV screening cutoff): 33 s on 4 vCPUs (AMD EPYC).", "G₀W₀@r²SCAN quasiparticle energies with their ground state (8 atoms, 32 k-points, 573 bands, 100 eV screening cutoff): 26 s on 16 vCPUs (AMD EPYC).", "r²SCAN+rVV10 single point with band energies, 2 runs (8 atoms, 36 k-points): 10 s (bands at 1 k-point) and 15 s (bands at 6 k-points) on 4 vCPUs (AMD EPYC).", "G₀W₀@r²SCAN quasiparticle energies without the basis correction, with their ground state (8 atoms, 32 k-points, 573 bands, 100 eV screening cutoff): 58 s on 4 vCPUs (Intel Xeon).", "G₀W₀@r²SCAN quasiparticle energies with the basis correction, with their ground state (8 atoms, 32 k-points, 350 bands, 100 eV screening cutoff): 61 s on 4 vCPUs (Intel Xeon).", "r²SCAN single point, 2 runs (8 atoms): 10 s (36 k-points) and 19 s (200 k-points) on 4 vCPUs (AMD EPYC).", "r²SCAN single point with band energies, 3 runs (8 atoms, 36 k-points): from 11 s (bands at 1 k-point) to 20 s (bands at 62 k-points) on 4 vCPUs (AMD EPYC), summing to 45 s.", "r²SCAN+SOC single point with band energies (8 atoms, 36 k-points, with a search for the band edges over many further k-points): 12 s on 16 vCPUs (AMD EPYC).", "Together these used 27 vCPU-minutes."]}}